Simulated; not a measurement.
{"formula": "Os4Al13", "space_group": "C2/m", "property": "electric field gradients and quadrupole couplings", "method": {"name": "r²SCAN", "program": "dft", "known_error": "These runs use's own PAW data, which differ from the ground state's."}, "notes": ["The gradients are for atoms at rest. Vzz is the tensor's principal value of largest size. A coupling is the size of eQVzz/h, for the isotope's tabulated quadrupole moment Q (Stone, IAEA, INDC(NDS)-0833, 2021). A site's number counts its element's sites in the structure's order.", "Spin–orbit coupling is left out, which can move the gradients at and beside Os. In our tests it moved some heavy elements' by next to nothing, and Bi's in Bi₂Se₃ by over half."], "caution": "Some of these results are doubtful; see the notes after them.", "structure": {"cell": {"a": 17.587, "b": 4.21, "c": 7.801, "beta": 115.99}, "sites": [["Os", "4i", 0.2054, 0, 0.7079], ["Os", "4i", 0.4906, 0, 0.1947], ["Al", "2a", 0, 0, 0], ["Al", "4i", 0.0869, 0, 0.7957], ["Al", "4i", 0.0885, 0, 0.3655], ["Al", "4i", 0.241, 0, 0.3831], ["Al", "4i", 0.2948, 0, 0.0829], ["Al", "4i", 0.3701, 0, 0.8414], ["Al", "4i", 0.4145, 0, 0.4321]], "relaxed_in": "r²SCAN", "starting_structure": "a calculated one from the Materials Project"}, "values": {"sites": {"Os1": {"Vzz_1e21_V_per_m2": 5.83, "asymmetry": 0.68, "Vzz_axis": "at 53° to its shortest bond (to Al)", "isotope": "189Os", "quadrupole_coupling_size_MHz": 121, "highest_NQR_line_MHz": 65.2}, "Os2": {"Vzz_1e21_V_per_m2": 10.6, "asymmetry": 0.3, "Vzz_axis": "at 69° to its shortest bond (to Al)", "isotope": "189Os", "quadrupole_coupling_size_MHz": 220, "highest_NQR_line_MHz": 112}, "Al1": {"Vzz_1e21_V_per_m2": 4.12, "asymmetry": 0.5, "isotope": "27Al", "quadrupole_coupling_size_MHz": 14.6, "highest_NQR_line_MHz": 4.19}, "Al2": {"Vzz_1e21_V_per_m2": 6.58, "asymmetry": 0.3, "isotope": "27Al", "quadrupole_coupling_size_MHz": 23.3, "highest_NQR_line_MHz": 6.87}, "Al3": {"Vzz_1e21_V_per_m2": 2.5, "asymmetry": 0.86, "isotope": "27Al", "quadrupole_coupling_size_MHz": 8.87, "highest_NQR_line_MHz": 2.4}, "Al4": {"Vzz_1e21_V_per_m2": 3.9, "asymmetry": 0.69, "isotope": "27Al", "quadrupole_coupling_size_MHz": 13.8, "highest_NQR_line_MHz": 3.85}, "Al5": {"Vzz_1e21_V_per_m2": 4.14, "asymmetry": 0.17, "isotope": "27Al", "quadrupole_coupling_size_MHz": 14.7, "highest_NQR_line_MHz": 4.38}, "Al6": {"Vzz_1e21_V_per_m2": -3.99, "asymmetry": 0.75, "isotope": "27Al", "quadrupole_coupling_size_MHz": 14.1, "highest_NQR_line_MHz": 3.9}, "Al7": {"Vzz_1e21_V_per_m2": -1.54, "asymmetry": 0.11, "isotope": "27Al", "quadrupole_coupling_size_MHz": 5.45, "highest_NQR_line_MHz": 1.63}}}, "ground_state": {"method": "r²SCAN", "program": "dft", "energy_above_hull_meV_per_atom": 0, "magnetic_order": "none"}, "notes_on_the_results": {"notes": ["By Löwdin's projections in the DFT code, Os1's d orbitals hold 7.40 electrons, and dxy + dx²−y² − (dxz + dyz)/2 − dz² is +0.09, with z along the axis of Vzz; Os2's d orbitals hold 7.40 electrons, and dxy + dx²−y² − (dxz + dyz)/2 − dz² is +0.06, with z along the axis of Vzz. These counts move charge from anions to cations, so they compare only between sites with like neighbours, and to about 0.03 electron. A positive imbalance makes Vzz more positive, but uneven p orbitals, which aren't counted, often outweigh it.", "At Al1, Al2, Al3, Al4, Al5, Al6 and Al7, a coarser mesh of k-points may change the gradient by up to a quarter, or by 0.04 × 10²¹ V/m² where it is small.", "We haven't compared a gradient at Os1 and Os2 with measurement, so the known error doesn't cover it.", "Where the asymmetry is near 1, Vzz's sign and axis say little."]}, "run_times": {"this_property": ["r²SCAN single point with electric field gradients (17 atoms, 768 k-points): 92 s on 4 vCPUs (Intel Xeon).", "r²SCAN single point with electric field gradients on a coarser k-mesh as a check (17 atoms, 384 k-points): 72 s on 4 vCPUs (Intel Xeon).", "r²SCAN single point (17 atoms, 384 k-points): 13 s on 16 vCPUs (AMD EPYC).", "Together these used 14 vCPU-minutes."]}}